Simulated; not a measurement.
{"fragment": "SiH3", "formula": "SiH3", "covered_by": "acac*, 5 in the cell, or 3.1 a nm²", "abbreviations": {"acac": "acetylacetonate, C5H7O2"}, "face": "Ir(111)", "about": "Part of a network of reactions for the thermal atomic layer deposition of Ir on itself. The slab was cut from the crystal at rev-vdW-DF2's lattice (a = 3.859 Å), and is 11.1 Å thick, with its lowest 67% of atoms held. In rev-vdW-DF2's tests of this slab with Cl, CO and an adatom, a finer k-mesh than the energies' moved an energy of adsorption by up to 0.02 eV (1.0%), a wider cell (where the site was the same) by 0.05 eV (2.3%), and more held layers by 0.06 eV (2.9%), where the percentages are of those energies' mean size.", "method": "Plane-wave PAW DFT in our DFT code. rev-vdW-DF2 made the structures and vibrations, from starts that learned potentials proposed, and r²SCAN+rVV10, optB88-vdW and RPBE are single points on those structures. optB88-vdW is close kin to rev-vdW-DF2, so their agreement shows little. RPBE has no dispersion, so it binds large fragments too weakly, to the slab and to each other. A star marks what is adsorbed. Energies are electronic, with no zero-point energy unless they say so. PET-MAD ran with D3 dispersion. The slab is Ir150, with its lowest 100 atoms held, in a cell of 1.61 nm² by 30 Å, with a dipole correction. Its k-mesh is 2×2 shifted for structures and 3×3 shifted for energies, which are extrapolated from a Gaussian smearing of 0.2 eV. Each energy had a search for lower electronic states. rev-vdW-DF2's also tested for a magnet, and the other methods have spin only where it found one. In a bond or a structure the slab's atoms are marked (s) and the layer's (l), and z is from the slab's highest atom under the layer alone. Atoms count as bonded within 1.22 times the sum of their covalent radii plus 0.1 Å, and hollows of different stacking aren't told apart. Wavenumbers are with the slab held still, so by the reduced mass the stretch of a bond to one of its atoms is too low, by up to about half where that atom is much the lighter. The layer is held still too, so the stretch of a heavy atom's bond to one of its light atoms can be several times too low. The layer's copies are spectators, and whatever the equation names is added to them. Every structure has that same count, which stay whole on the slab but are arranged anew, and its energy is taken against the layer alone, as its own search arranged it, which needn't be the lowest way. What is added can squeeze the spectators into the rest of a small cell, which can cost more than on a wide face at this coverage. Only a metal atom that is added, bare or in a complex, may bond to spectators, and not if one of its ligands is their like. Any other bond to one counts as another species, and so as another step. Whether such a layer would form, or last at a process's temperature, isn't tested here.", "the_layer_alone_in_rev-vdW-DF2": {"copies_by_their_bonds": {"C to 1 Ir; O to 1 Ir (×2)": 3, "C to 1 Ir (×2); O to 1 Ir (×2)": 2}}, "known_errors": ["Against 9 binding energies of H, O and small molecules on Ru, Rh and Ir, derived from measurements, the mean absolute error was 0.33 eV (29% of the mean size) in rev-vdW-DF2, 0.49 (43%) in r²SCAN+rVV10, 0.33 (29%) in optB88-vdW and 0.29 (25%) in RPBE. In rev-vdW-DF2, all of them were too strong. RPBE's error is mostly that of NH₃ and two alkanes, which it binds too weakly or not at all. In rev-vdW-DF2, 7 differences between them of over 0.2 eV (0.61 on average) were 25% off, and 100% had the right sign. So rev-vdW-DF2 missed our pass mark (0.2 eV and 25%, with differences under 50% off and 85% right in sign). Trends between faces are barely tested. No measured case had a halogen, a precursor or a large ligand, or was on Mo or a compound.", "That check is of clean faces. Among spectators only two values were checked, water's binding among O on Ru and CO's barrier to burning among O on Rh (with 0.44 of a layer, against the measured 0.5), and the mean absolute error was 0.18 eV (20% of the mean size) in rev-vdW-DF2, 0.33 (37%) in r²SCAN+rVV10, 0.18 (21%) in optB88-vdW and 0.27 (30%) in RPBE. These are too few for a pass.", "A lower arrangement may exist. A fragment that is no step's reactant has seldom had such a start.", "Of 161 random states and tops on covered faces, a search twice as long from another seed found one lower by over 0.1 eV for 29 (18%), by 1.12 eV at most, and only a higher one for 25. It found one for 1 of the 2 that had none.", "In 14 random cases with no spin in the narrower cells, VASP's r²SCAN+rVV10 gave the saddles' heights over their two ends within 0.008 eV of this program's on average (1.0% of their mean size), and 0.04 eV at worst."], "search": "The learned potential PET-MAD relaxed 69 starts, and then 48 changes to the lowest. Some were set aside, as it broke up (30 starts); it bonded to a spectator (5 starts); two spectators came within bonding distance (3 starts); a spectator broke up (2 starts). Another learned potential relaxed the lowest again. DFT relaxed 5 of the proposed structures.", "reaction": "SiH4(g) → SiH3* + 0.5 H2(g)", "its_energy_eV": {"covered": {"rev-vdW-DF2": -1.69, "r²SCAN+rVV10": -2.14, "optB88-vdW": -1.3, "RPBE": -0.43, "range": "1.71 eV, 123% of their mean size (0.84 eV without RPBE)", "signs": "agree"}}, "in_rev-vdW-DF2": {"bonded": "Si to 3 Ir; H to 1 Ir (×2)", "bonds_to_the_slab_Å": {"Si1–Ir(s)": [2.27, 2.35, 2.38], "H2–Ir(s)": [1.64], "H4–Ir(s)": [1.62]}, "own_bonds_Å": {"Si1–H2": 1.9, "Si1–H3": 1.5}, "bader_charge_e": 1.01, "bader_charges_e": {"Si1": 1.94, "H2": -0.15, "H3": -0.64, "H4": -0.14}, "work_function_eV": {"the_layer_alone": 3.24, "with_it": 3.28}, "wavenumbers_cm-1": "233 271 400 428 454 527 581 653 729 1966 2041 2069", "to_the_nearest_spectators_Å": ["H2–O(l) 2.20", "H4–C(l) 2.54", "Si1–H(l) 2.63"], "structure_Å": "Si1 0.00 0.00 1.53; H2 1.55 -1.10 1.52; H3 -0.01 -0.06 3.03; H4 -1.69 -1.11 1.55; Ir(s) -1.47 -0.99 -0.05; Ir(s) 1.37 -0.99 -0.10; Ir(s) -0.07 1.50 -0.17; O(l) 2.78 -2.89 1.86; C(l) -1.33 -3.40 2.59; H(l) -2.34 0.70 2.51"}, "notes": ["So that value says nothing of the layer's effect, and isn't given."], "run_times": ["a search for a fragment's layers with the learned potential PET-MAD (276 atoms): 7,503 s on 16 vCPUs (AMD EPYC).", "anneals by molecular dynamics, and relaxations with a learned potential, and not DFT (220 atoms): 168 s on one shared H100.", "relaxations with a learned potential, and not DFT, 2 runs (220 to 224 atoms): 2 to 5 s each on one shared H100.", "rev-vdW-DF2 relaxation of a slab in our DFT code, 10 runs (220 to 224 atoms): 433 to 1,259 s each on 16 vCPUs (AMD EPYC, Intel Xeon).", "a run of our DFT code that needed more memory (220 atoms): 724 s on 32 vCPUs (AMD EPYC).", "rev-vdW-DF2 single point on a slab in our DFT code, with a search for lower electronic states (220 atoms): 925 s on 60 vCPUs (Intel Xeon).", "a search for a fragment's poses with the learned potential PET-MAD (154 atoms): 442 s on 16 vCPUs (Intel Xeon).", "a search for a fragment's poses among spectators with the learned potential PET-MAD (224 atoms): 3,689 s on 16 vCPUs (Intel Xeon).", "rev-vdW-DF2 single point on a slab in our DFT code, with a search for lower electronic states, 2 runs (220 to 224 atoms): 786 to 3,268 s each on 32 vCPUs (AMD EPYC, Intel Xeon).", "r²SCAN+rVV10 single point on a slab in our DFT code, with a search for lower electronic states, 2 runs (220 to 224 atoms): 465 to 532 s each on 32 vCPUs (AMD EPYC).", "optB88-vdW single point on a slab in our DFT code, with a search for lower electronic states, 2 runs (220 to 224 atoms): 193 to 783 s each on 32 vCPUs (Intel Xeon).", "RPBE single point on a slab in our DFT code, with a search for lower electronic states, 2 runs (220 to 224 atoms): 128 to 156 s each on 32 vCPUs (AMD EPYC).", "rev-vdW-DF2 single point on a slab in our DFT code, with a search for lower electronic states (220 atoms): 176 s on 16 vCPUs (AMD EPYC).", "rev-vdW-DF2 force constants of an adsorbate by finite differences in our DFT code (224 atoms): 1,459 s on 16 vCPUs (Intel Xeon)."]}